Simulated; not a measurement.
{"subject": "4H-SiC with Ge on 6.25% of the Si sites (3.0×10²¹ cm⁻³)", "series": ["Dopants on 6.25% of the Si sites of 4H-SiC (3.0×10²¹ cm⁻³)", "Ge on Si in 4H-SiC"], "host": {"name": "4H-SiC", "space_group": "P6_3mc", "conventional_vectors_ang": {"a": [1.539, -2.665, 0.0], "b": [-3.078, 0.0, 0.0], "c": [0.0, 0.0, -10.077]}, "about": "Its lattice was relaxed beforehand in our DFT code, with r²SCAN.", "conduction_edge_at": "M", "valence_edge_at": "Γ"}, "cell": {"about": "One neutral dopant in a periodic cell with the undoped lattice, so the dopants form an ordered array, all of them substitutional, with no pairs, clusters or compensating defects. It doesn't show whether so much can be dissolved, or how much of it would be active in a real sample. In particular, one neutral dopant can't form a negative DX centre by taking another's electron.", "formula": "Si15C16Ge", "nearest_dopants_apart_ang": 6.2, "vectors_ang": [[6.156, 0.0, 0.0], [-3.078, 5.331, 0.0], [0.0, 0.0, 10.077]]}, "structure": {"method": "r²SCAN in VASP 6.6.1 (our patched build), on a k-mesh of 4×4×4, shifted off Γ, with our own optimiser. PBEsol first relaxed 12 starts with no symmetry in a cell of 72 atoms: the dopant on each of the 2 distinct sites, and on the best one or two, with its neighbours moved out or in, with a bond broken in either of two ways, and shaken. r²SCAN then relaxed the lowest few there, each with the symmetry that it nearly had, and the best once more with no symmetry and a bond stretched. The lowest, and up to three others that might be lower at this concentration, were then relaxed in this cell. A form with less symmetry is taken only if it's lower by about 0.03 eV. In r²SCAN, a dopant whose valence differs from the replaced atom's began with a moment, and unless one is given lost it, or was lower without it. A hybrid's own relaxation, which wasn't run, might trap a carrier that this leaves free.", "site": "Si 2b, beside 4 C (hexagonal)", "point_group": "3m", "keeps_the_site's_symmetry": true, "dopant's_move_ang": 0.0, "bonds_ang": ["C 1.944", "C 1.944", "C 1.944", "C 1.965"], "the_replaced_atom's_bonds_ang": ["C 1.886", "C 1.886", "C 1.886", "C 1.895"], "atoms_near_the_dopant_ang": ["Ge 0.000 0.000 0.000", "C 1.585 0.915 -0.657", "C -1.585 0.915 -0.657", "C 0.000 -1.830 -0.657", "C 0.000 0.000 1.965"], "other_forms": [{"energy_over_it_eV": 0.03, "site": "Si 2a, beside 4 C (quasi-cubic)", "point_group": "3m", "keeps_the_site's_symmetry": true, "dopant's_move_ang": 0.01, "bonds_ang": ["C 1.942", "C 1.942", "C 1.942", "C 1.956"]}], "notes": ["Another site or form lies close, and the other methods might prefer it."]}, "lattice_strain": {"method": "r²SCAN in VASP 6.6.1 (our patched build): the doped cell's stress, less the undoped cell's and corrected for the plane waves' cutoff and the forces left on its atoms, over the host's stiffness. This is the strain that would free the cell, to first order, averaged over the dopant's orientations. It includes the free carriers' own effect. The bands below are at the undoped lattice, and the gap's further change is the undoped host's under this strain, in r²SCAN.", "known_error": "Against measured lattices, for 17 dopants in Si, Ge, diamond, GaAs, GaSb and two oxides, the median error in the strain over the dopants' density was 0.25 Å³, or 9%, with every sign right, which passed our check. In those oxides, Nb's in SrTiO₃ was 1% too large, and Sn's in In₂O₃ 37% too small. It has no layered host.", "mean_linear_strain_percent": 0.313, "by_axis_percent": {"across c": 0.313, "along c": 0.313}, "linear_strain_over_the_dopants'_density_ang3": 1.03, "gap's_further_change_eV": -0.004}, "bands": {"method": "Each method is a self-consistent run in VASP 6.6.1 (our patched build) on the structure above, with a Gaussian smearing of 0.08 eV and no spin–orbit coupling. Our own script unfolds its orbitals by projecting them on the host's Bloch states. A doped cell's band edge is where most of the weight of the host's edge state has gone, so the dopant's own states may lie in the gap beyond it. Where the dopant splits degenerate states, an edge or valley is the mean of those that fold onto one k-point of the cell. Changes are from the same cell with no dopant, and an edge's own shift is against the mean potential at the cores of the host's atoms beyond the dopant's neighbours. A share on an atom is that of the weight within all the atoms' spheres. Carriers count as free where over half of their orbital (or 35%, if that gives a whole number of them) lies on the host's few states nearest the edge, or nearly all on its nearest dozen, and the edge itself holds some. Two filled orbitals that share one such state evenly count as one. The plane waves reach 430 eV, with the PAW files C_GW, Ge_d_GW and Si_GW. The array folds host states near the conduction edge onto each other, and the dopant's self-consistent potential mixes them. The scattering potential is the root-mean-square matrix element between those that first become nearly level, about 0.00 eV from the edge and 1.18 Å⁻¹ apart, times the cell's volume. Where a second band is nearly level at the same wavevector, the mean includes the element with it too, which may be zero by symmetry. In the Born approximation the rate of scattering between them goes as its square. It isn't a mobility, and says nothing of scattering between other states. It's left out where the dopant mixes them strongly with further levels.", "known_error": "For 11 isovalent dopants in tetrahedral hosts and In₂O₃, HSE06's change of gap, with the lattice free, always had the measured sign, and a median error of 0.02 eV, or 18% (15 to 34% in the meta-GGAs). It missed our check on the differences between one host's dopants. In our tests on F in ZnO and Al in Si, a cutoff of 620 eV with finer grids moved the meta-GGAs' change of gap, Fermi level and mass by at most 1%. For Al in 54 atoms of Si, a finer k-mesh moved HSE06's by 3%, 1% and under 1%. The array's shape matters. For 147 dopants in two shapes of cell, scaled to one concentration, r²SCAN's change of gap differed by a median of 0.012 eV (28% of it), and for one in ten by over 0.04 eV, or more than its own size.", "HSE06, a screened hybrid": {"k_mesh": "3×3×3, through Γ", "spin": "It was run without spin.", "outcome": "It gives no free carriers.", "undoped_gap_eV": 3.137, "gap_change_eV": 0.035, "conduction_edge": {"shift_eV": 0.064, "weight_kept_percent": 98, "on_the_dopant_percent": 2.6, "split_between": [{"shift_eV": -0.006, "weight_percent": 27}, {"shift_eV": 0.057, "weight_percent": 57}, {"shift_eV": 0.219, "weight_percent": 15}]}, "valence_edge": {"shift_eV": 0.03, "weight_kept_percent": 97, "on_the_dopant_percent": 3.4}, "gap_between_the_cell's_filled_and_empty_bands_at_the_k_points_run_eV": 3.101, "conduction_band_at_the_level_that_one_electron_for_each_dopant_would_reach": {"slope_over_the_undoped_band's": 0.98, "at_each_pair_of_k_points": [1.01, 0.96, 0.96, 1.01], "with_only_the_seven_nearest_put_down_to_the_array": 0.98, "with_the_array's_own_slowing": 1.0, "weight_kept_percent": 98, "on_the_dopant_percent": 2.9, "mostly_in_its_shell": "d", "on_the_replaced_atom_when_undoped_percent": 4.5}, "scattering_potential_for_electrons_eV_ang3": 10.0, "notes": ["The cell's own gap is narrower than that between these edges, since other states lie between them."]}, "r²SCAN, a meta-GGA": {"k_mesh": "6×6×6, shifted off Γ", "spin": "It was run without spin.", "outcome": "It gives no free carriers.", "undoped_gap_eV": 2.605, "gap_change_eV": 0.035, "conduction_edge": {"shift_eV": 0.065, "weight_kept_percent": 98, "on_the_dopant_percent": 2.8, "split_between": [{"shift_eV": -0.003, "weight_percent": 27}, {"shift_eV": 0.06, "weight_percent": 58}, {"shift_eV": 0.229, "weight_percent": 13}]}, "valence_edge": {"shift_eV": 0.03, "weight_kept_percent": 97, "on_the_dopant_percent": 3.2}, "gap_between_the_cell's_filled_and_empty_bands_at_the_k_points_run_eV": 2.572, "conduction_band_at_the_level_that_one_electron_for_each_dopant_would_reach": {"slope_over_the_undoped_band's": 0.98, "at_each_pair_of_k_points": [1.0, 0.96, 0.96, 1.01], "with_only_the_seven_nearest_put_down_to_the_array": 0.98, "with_the_array's_own_slowing": 0.99, "weight_kept_percent": 98, "on_the_dopant_percent": 3.0, "mostly_in_its_shell": "d", "on_the_replaced_atom_when_undoped_percent": 4.6}, "scattering_potential_for_electrons_eV_ang3": 10.0, "notes": ["The cell's own gap is narrower than that between these edges, since other states lie between them."]}, "TASK, a meta-GGA made for band gaps": {"k_mesh": "6×6×6, shifted off Γ", "spin": "It was run without spin.", "outcome": "It gives no free carriers.", "undoped_gap_eV": 2.955, "gap_change_eV": 0.036, "conduction_edge": {"shift_eV": 0.069, "weight_kept_percent": 98, "on_the_dopant_percent": 3.1, "split_between": [{"shift_eV": 0.006, "weight_percent": 29}, {"shift_eV": 0.068, "weight_percent": 61}, {"shift_eV": 0.307, "weight_percent": 8}]}, "valence_edge": {"shift_eV": 0.033, "weight_kept_percent": 97, "on_the_dopant_percent": 3.2}, "gap_between_the_cell's_filled_and_empty_bands_at_the_k_points_run_eV": 2.928, "conduction_band_at_the_level_that_one_electron_for_each_dopant_would_reach": {"slope_over_the_undoped_band's": 0.97, "at_each_pair_of_k_points": [0.97, 0.95, 0.96, 1.0], "with_only_the_seven_nearest_put_down_to_the_array": 0.97, "with_the_array's_own_slowing": 0.97, "weight_kept_percent": 98, "on_the_dopant_percent": 3.2, "mostly_in_its_shell": "p", "on_the_replaced_atom_when_undoped_percent": 4.6}, "scattering_potential_for_electrons_eV_ang3": 11.0, "notes": ["The cell's own gap is narrower than that between these edges, since other states lie between them."]}, "LAK, a meta-GGA made for gaps and bonding": {"k_mesh": "6×6×6, shifted off Γ", "spin": "It was run without spin.", "outcome": "It gives no free carriers.", "undoped_gap_eV": 3.008, "gap_change_eV": 0.03, "conduction_edge": {"shift_eV": 0.065, "weight_kept_percent": 98, "on_the_dopant_percent": 2.7, "split_between": [{"shift_eV": -0.006, "weight_percent": 27}, {"shift_eV": 0.06, "weight_percent": 58}, {"shift_eV": 0.234, "weight_percent": 13}]}, "valence_edge": {"shift_eV": 0.035, "weight_kept_percent": 97, "on_the_dopant_percent": 3.5}, "gap_between_the_cell's_filled_and_empty_bands_at_the_k_points_run_eV": 2.968, "conduction_band_at_the_level_that_one_electron_for_each_dopant_would_reach": {"slope_over_the_undoped_band's": 0.98, "at_each_pair_of_k_points": [1.0, 0.96, 0.96, 1.01], "with_only_the_seven_nearest_put_down_to_the_array": 0.98, "with_the_array's_own_slowing": 1.0, "weight_kept_percent": 98, "on_the_dopant_percent": 2.8, "mostly_in_its_shell": "d", "on_the_replaced_atom_when_undoped_percent": 4.7}, "scattering_potential_for_electrons_eV_ang3": 11.0, "notes": ["The cell's own gap is narrower than that between these edges, since other states lie between them."]}, "agreement": "The methods agree on the number of free carriers. At the undoped lattice the gap widens in HSE06, r²SCAN, TASK and LAK."}, "run_times": ["PBEsol relaxation of a doped cell in VASP, 12 runs (72 atoms): 155 to 446 s each on 8 vCPUs (AMD EPYC, Intel Xeon).", "r²SCAN relaxation of a doped cell in VASP, 2 runs (72 atoms): 607 to 633 s each on 16 vCPUs (AMD EPYC).", "r²SCAN relaxation of a doped cell in VASP (72 atoms): 1,098 s on 32 vCPUs (AMD EPYC).", "r²SCAN relaxation of a doped cell in VASP, 2 runs (32 atoms): 248 to 403 s each on 8 vCPUs (Intel Xeon).", "r²SCAN stress of the doped cell in VASP (32 atoms): 380 s on 8 vCPUs (Intel Xeon).", "r²SCAN stress of the undoped cell in VASP (32 atoms): 356 s on 8 vCPUs (AMD EPYC).", "r²SCAN bands of the doped cell in VASP (32 atoms): 222 s on 16 vCPUs (AMD EPYC).", "r²SCAN bands of the undoped cell in VASP (32 atoms): 197 s on 16 vCPUs (AMD EPYC).", "TASK bands of the doped cell in VASP (32 atoms): 210 s on 16 vCPUs (AMD EPYC).", "TASK bands of the undoped cell in VASP (32 atoms): 255 s on 16 vCPUs (AMD EPYC).", "LAK bands of the doped cell in VASP (32 atoms): 395 s on 16 vCPUs (AMD EPYC).", "LAK bands of the undoped cell in VASP (32 atoms): 255 s on 16 vCPUs (AMD EPYC).", "HSE06 bands of the doped cell in VASP (32 atoms): 1,150 s on 32 vCPUs (AMD EPYC).", "HSE06 bands of the undoped cell in VASP (32 atoms): 1,070 s on 32 vCPUs (Intel Xeon)."]}